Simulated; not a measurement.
{"formula": "Na2CdGe2Se6", "space_group": "Cc", "property": "relaxed structure and ground state", "method": {"name": "RPBE", "program": "dft", "in_general": "The crystal is relaxed with density functional theory in a plane-wave PAW code, using RPBE, a GGA functional, with spin. DFT starts from a learned potential's guess (PET-MAD or PET-OMat) where that lies near the starting structure, and from the starting structure too where the guess goes far. A few collinear magnetic orders are tried wherever a moment survives, and the relaxation keeps the starting symmetry unless such an order lowers it. All this is at 0 K, for perfectly ordered crystals, without zero-point energy, spin–orbit coupling, a Hubbard U or long-range dispersion forces."}, "structure": {"cell": {"a": 8.686, "b": 13.421, "c": 12.885, "beta": 100.89}, "sites": [["Na", "4a", 0, 0.1068, 0], ["Na", "4a", 0.0001, 0.2934, 0.674], ["Cd", "4a", 0.0194, 0.2297, 0.3203], ["Ge", "4a", -0.1122, 0.3575, 0.0467], ["Ge", "4a", 0.2335, 0.0251, 0.7963], ["Se", "4a", -0.0217, 0.0301, 0.3033], ["Se", "4a", -0.0419, 0.4278, 0.8875], ["Se", "4a", 0.1257, 0.2986, 0.1494], ["Se", "4a", 0.2366, 0.195, 0.846], ["Se", "4a", 0.2062, 0.2769, 0.509], ["Se", "4a", 0.2934, 0.009, 0.1204]], "relaxed_in": "RPBE", "starting_structure": "a measured one from the Crystallography Open Database", "before_relaxation": {"space_group": "Cc", "cell": {"a": 7.589, "b": 13.182, "c": 12.069, "beta": 98.83}, "sites": [["Na", "4a", 0, 0.0066, 0], ["Na", "4a", 0.1046, 0.2986, 0.6273], ["Cd", "4a", 0.1699, 0.2499, 0.2908], ["Ge", "4a", 0.0473, 0.3611, 0.0121], ["Ge", "4a", 0.3636, 0.0231, 0.764], ["Se", "4a", 0.0953, 0.0565, 0.2735], ["Se", "4a", 0.1267, 0.4323, 0.845], ["Se", "4a", 0.3107, 0.345, 0.1345], ["Se", "4a", 0.35, 0.1882, 0.82], ["Se", "4a", 0.3757, 0.2842, 0.4832], ["Se", "4a", 0.3901, 0.0022, 0.0713]]}}, "values": {"volume_Å3_per_atom": 33.53, "density_g_per_cm3": 3.5, "formation_energy_eV_per_atom": -0.6, "band_gap_eV": 1.58, "least_direct_gap_eV": 1.58, "magnetic_order": "none"}, "measured": ["The calculation began from the structure of COD 7041836 (Li et al., Dalton Transactions, 2017, doi:10.1039/c7dt00087a)."], "notes_on_the_results": {"notes": ["Relaxed Na₂CdGe₂Se₆: space group Cc, 22 atoms in the primitive cell, 33.53 Å³ per atom, 3.50 g/cm³", "Neighbours: Na1 has 5 Se at 3.01 to 3.33 Å. Na2 has 5 Se at 3.03 to 3.44 Å. Cd has 4 Se (2 at 2.71 and 2 at 2.73 Å) [CdSe₄ tetrahedron, angles 102 to 115°]. Ge1 and Ge2 have 4 Se at 2.36 to 2.46 Å [GeSe₄ tetrahedron, angles 93 to 119°]. Se1 has 1 Ge at 2.36 Å, 1 Cd at 2.71 Å (Ge–Se–Cd 102°) and 1 Na at 3.11 Å. Se2 has 2 Ge at 2.44 and 2.45 Å (108° apart) and 1 Na at 3.37 Å. Se3 and Se4 have 1 Ge at 2.37 Å, 1 Cd at 2.71 to 2.73 Å and 2 Na at 3.03 to 3.44 Å. Se5 has 1 Ge at 2.38 Å, 1 Cd at 2.73 Å and 2 Na at 3.01 and 3.03 Å. Se6 has 2 Ge at 2.45 and 2.46 Å (110° apart) and 2 Na at 3.02 and 3.20 Å. The shortest Na–Ge distance is 3.58 Å, Cd–Ge 3.89 Å and Ge–Ge 3.95 Å.", "DFT ends in this structure from a learned potential's guess, which lay near the starting structure.", "Formation energy: −0.600 eV per atom, from bcc Na (space group Im-3m), hcp Cd (space group P6_3/mmc), Ge (space group Fd-3m) and trigonal Se (space group P3_121).", "Magnetism: no moments survive from a start with parallel spins.", "Band gap (RPBE): 1.58 eV, direct, at Γ."]}, "run_times": {"this_calculation": ["The learned potential PET-MAD, first guess at the structure, which DFT may not use (22 atoms): 14 s on 4 vCPUs (AMD EPYC).", "RPBE single point (22 atoms, 18 k-points, spin-polarised): 43 s on 4 vCPUs (AMD EPYC).", "RPBE single point (22 atoms, 63 k-points): 20 s on 16 vCPUs (AMD EPYC).", "RPBE relaxation, 2 runs (22 atoms, 18 k-points): 35 s (2 steps) and 53 s (17 steps) on 16 vCPUs (AMD EPYC).", "RPBE single point with band energies (22 atoms, 18 k-points, bands at 62 k-points): 44 s on 16 vCPUs (Intel Xeon).", "RPBE single point with band energies, 2 runs (22 atoms, 18 k-points): 30 s (bands at 5 k-points) and 34 s (bands at 8 k-points) on 4 vCPUs (AMD EPYC).", "Together these used 49 vCPU-minutes."]}}